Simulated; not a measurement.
{"formula": "RbNaPuBr6", "space_group": "P-31c", "property": "relaxed structure and formation energy", "method": {"name": "r²SCAN+rVV10", "program": "dft", "known_error": "On compounds of Pa to Cm in our tests, with or without rVV10, it missed over 50 measured formation enthalpies by 0.07 to 0.08 eV per atom and 147 volumes by 2.2% on average."}, "notes": ["A learned potential took the relaxation's first steps, and DFT finished it. No distortion of lower symmetry was looked for, except any that an order of spins or orbitals brings, so the crystal may be unstable against one.", "The values with spin–orbit coupling rest on a further run, with no atom moved and the spins started along c. All the others leave it out. With Pa to Cm we haven't tested the coupling's effect on the formation energy against measurement, and it can differ much between functionals and between programs.", "The hull is built from a list of measured and predicted phases of these elements, in the same method. Most of those were relaxed by a learned potential and then loosely by DFT, which in a few left the potential's cell as it was.", "In our tests the cohesive energies of Th to Cm missed by up to 1 eV per atom.", "The density takes Pu's mass number as 244.", "The formation energy is relative to bcc Rb, bcc Na, distorted δ-Pu (not its usual form, antiferromagnetic in r²SCAN+rVV10, unlike the real metal) and solid Br₂.", "Our list of phases has no other structure of this formula, so none was compared.", "A partly filled 5f shell has several states in r²SCAN, and a calculation can end in one that is up to 0.1 eV per atom above the lowest, with another gap and another ranking of the magnetic orders.", "The moments on plutonium are the spins alone, without the orbital moment, which opposes the spin and is usually as large or larger. The real moments on plutonium, and their order, may be quite different, or they may vanish.", "Plutonium has no stable isotope, so this crystal is radioactive.", "r²SCAN+rVV10 can choose the wrong magnetic order, or give one to a crystal that really has none."], "caution": "Some of these results are doubtful; see the notes after them.", "values": {"formation_energy_eV_per_atom": -1.729, "energy_above_hull_meV_per_atom": 27, "cohesive_energy_eV_per_atom": 3.35, "band_gap_eV": 1.02, "gap_is_direct": false, "least_direct_gap_eV": 1.06, "density_g_per_cm3": 4.12, "volume_Å3_per_atom": 37.27, "magnetic_order": "ferromagnetic", "kind_of_order_is_decided_in_this_method": false, "net_moment_μB_per_formula_unit": 4.0, "formation_energy_with_spin_orbit_eV_per_atom": -1.739, "band_gap_with_spin_orbit_eV": 1.05, "dimensions_of_bonding": 3, "is_polar": false, "nearest_neighbours_Å": {"Pu–Br": 2.76, "Na–Br": 2.93, "Rb–Br": 3.36}, "neighbours": {"Rb": "6 Br at 3.36 Å [RbBr₆ octahedron]", "Na": "6 Br at 2.93 Å [NaBr₆ octahedron, angles 79 to 96°]", "Pu": "6 Br at 2.76 Å [PuBr₆ octahedron, angles 85 to 96°]", "Br": "1 Pu at 2.76 Å, 1 Na at 2.93 Å and 1 Rb at 3.36 Å"}, "lowest_mixture_of_other_formulas": [{"formula": "Rb2PuBr6", "space_group": "P6_3mc", "share_of_atoms": 0.5, "formation_energy_eV_per_atom": -1.833, "structure_is_by_analogy": true}, {"formula": "Na2PuBr6", "space_group": "Pnnm", "share_of_atoms": 0.5, "formation_energy_eV_per_atom": -1.68, "structure_is_from": "Alexandria"}], "energy_above_that_mixture_meV_per_atom": 27}, "structure": {"cell": {"a": 7.456, "c": 13.932}, "sites": [["Rb", "2b", 0, 0, 0], ["Na", "2c", "1/3", "2/3", 0.25], ["Pu", "2d", "2/3", "1/3", 0.25], ["Br", "12i", 0.017, 0.3812, 0.6352]], "relaxed_in": "r²SCAN+rVV10", "before_relaxation": {"source": "a calculated one from the Alexandria database", "space_group": "P-31c", "cell": {"a": 7.554, "c": 15.013}, "sites": [["Rb", "2b", 0, 0, 0], ["Na", "2c", "1/3", "2/3", 0.25], ["Pu", "2d", "2/3", "1/3", 0.25], ["Br", "12i", 0.0244, 0.3787, 0.6427]]}}, "notes_on_the_results": {"notes": ["Through its 6 Br, Na shares edges with 3 Pu. Through its 6 Br, Pu shares edges with 3 Na. That count leaves out Rb.", "The magnetic order is undecided, since the lowest states are too close to rank with confidence.", "A distortion to a lower symmetry strains the crystal by up to 1.5% and shifts atoms by up to 0.06 Å, which is averaged out in the structure that is given.", "The band gap is indirect, from Γ to M. Both edges of the gap belong to the majority spin. The least direct gap within one spin lies at Γ. r²SCAN puts the filled 5f levels of plutonium too high and the empty ones too low, so the real gap may be much wider than r²SCAN's, as it was by 1.5 to 2 eV in our tests of three dioxides."]}, "run_times": {"relaxation_and_ground_state": ["The learned potential PET-OMat, first guess at the structure, which DFT may not use (18 atoms): 14 s on 4 vCPUs (AMD EPYC).", "r²SCAN+rVV10 single point (18 atoms, 18 k-points, spin-polarised): 3.5 min on 4 vCPUs (Intel Xeon).", "r²SCAN+rVV10 single point, 18 runs (spin-polarised): from 24 s (18 atoms, 100 k-points, light settings) to 4.3 min (36 atoms, 24 k-points, light settings) on 16 vCPUs, summing to 29 min.", "r²SCAN+rVV10 relaxation, 7 runs (spin-polarised): from 34 s (18 atoms, 48 k-points, 2 steps) to 14 min (36 atoms, 45 k-points, 2 steps) on 16 vCPUs, summing to 51 min.", "r²SCAN+rVV10 single point with band energies, 3 runs (18 atoms, spin-polarised): from 81 s (12 k-points, bands at 12 k-points) to 2.8 min (60 k-points, bands at 27 k-points) on 16 vCPUs (Intel Xeon), summing to 6.1 min.", "r²SCAN+rVV10+SOC single point with band energies (18 atoms, 12 k-points, bands at 12 k-points): 4.6 min on 16 vCPUs (Intel Xeon).", "Together these used 25 vCPU-hours."]}}